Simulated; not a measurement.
{"film": "amorphous Ga–Zn oxide (Ga:Zn = 2:1)", "defect": "one added H", "series": "Added H atoms in amorphous Ga–Zn oxide (Ga:Zn = 2:1), from site to site", "method": "Plane-wave PAW DFT in our DFT code, at the one k-point (¼, ¼, ¼) and at the film's own fixed lattice. r²SCAN found the structures, with the middle of a smooth cutoff at 330 eV in the searches and then at 540 eV. HSE06, DD-PBE0 and HISS are single points at those structures, at 510 eV. DD-PBE0 has 1/ε∞ = 0.313 of exact exchange, by the film's calculated ε∞, and HISS is a double range-separated hybrid. An even number of electrons was relaxed without spin, and then tested for a lower magnetic state in r²SCAN, but in the hybrids only at saddles with a narrow gap. \"HSE06, relaxed\" is no single point, but has each structure converged again in HSE06. At each charge DFT relaxed starting structures about the site, and for a full shell that stayed there a learned potential proposed more. The lowest form at the site was taken, which needn't be the lowest in the cell. Where hops were searched, it then settled, step by step, into any lower minimum that it reaches with its electrons kept, either over less than 0.2 eV or, if that minimum is no hop away, by a way no higher than its lowest hop. Values are for the settled form unless they say otherwise. H was searched throughout one sphere, of radius 3.5 Å about an O, so its forms lie at different places. At +1 it's a hydroxyl. At −1 it was searched as H⁻ on metal, and separately as a hydroxyl beside two electrons that metals trap within 4.2 Å of the H, and a level takes the lower of those in each method unless it says otherwise. That second search mostly began by drawing two metals together as the O between them made way. It had no learned potential, hops or settling, so how fast its form arises is unknown, and charge 0 wasn't started from it. A formation energy has the Fermi level at the conduction edge, counts O from ½O₂ and H from ½H₂ at rest, and has Kumagai and Oba's correction for a charge's images. A level (q/q′) is the Fermi level at which those charges tie. Levels are counted from the same method's conduction edge in the perfect cell, with its atoms at rest, so a negative one is in the gap and a positive one in the band. That edge is at Γ, from a 2×2×2 mesh. Electrons that spread over more than a quarter of the atoms are the band's, and give no value. Atoms' shares and charges, lengths and harmonic wavenumbers are r²SCAN's. A free energy adds the ideal gas and three modes for each atom that comes or goes, and no other change in the film's vibrations or edges. To see whether the glass itself had relaxed, each full shell's form was undone, with any missing O put back in the best of up to 25 holes. A form one hop away wasn't, and may include such a gain. It's the end of one of the lowest few hops, and others may end lower. In, Ga and Zn count as bonded to O within 2.65, 2.35 and 2.5 Å, and to H within 2.45, 2.2 and 2.25. A bond to O is broken or made if it passes that by 0.15 Å on both sides. Coordinates are in Å from the O, the vacant site, the H or the middle of two H.", "film's_making": "The film is modelled by 8 cubic, periodic and stoichiometric cells of 168 atoms, with no surface and no hydrogen of their own. A learned potential cooled each from a melt, at 10 K/ps from 1,900 to 700 K, at no pressure. r²SCAN relaxed the cells to zero pressure, though a cube keeps a shear stress of about 1 GPa, and aged them: it put a vacancy (neutral, and +2) or a proton at each O, or a hydride beside each metal atom, relaxed, undid that and relaxed again, and kept any form that was over 0.04 eV lower with no O–O or metal–metal bond. A wider search can still find lower ones. A sputtered or ALD film isn't made so, and its structure may differ.", "known_errors": "At 34 sites r²SCAN's search was repeated with twice the effort and another seed. Of their 60 forms, 49 kept their energy within 0.05 eV. Seven came out lower, by up to 0.4 eV (about 30% of r²SCAN's gap), and four higher, by up to 0.75. Forms in five compositions were relaxed again in cells eight times as large, in r²SCAN at the lower cutoff and with no new search. Some bare vacancies then gave their electrons to the band, and fell by 0.4 to 1.5 eV (30% of r²SCAN's gap or more), so the small cell can hold forms that a film wouldn't. They were all three neutral ones whose filled level lay within 0.3 eV of the conduction edge, three of 13 from there to 0.7, and seven of nine at +1 within 0.6, but none of 13 deeper forms. With electrons kept at the defect, 39 levels moved by 0.05 eV (root mean square; 4% of that gap), and 81 formation energies by 0.06, but 20 others, in which more than five atoms move over 0.5 Å, by 0.18 (15%). At the same structures, 16 r²SCAN levels differed in VASP by 0.04 eV, and 40 formation energies by 0.07 (root mean squares; 3 and 5% of the gap). From each method's conduction edge, 29 levels lay on average 0.57 eV higher in r²SCAN than in the RPA with G₀W₀'s edge, and 0.40 higher in HSE06 (19 and 14% of G₀W₀'s gap). DD-PBE0's and HISS's differed from the RPA's by 2 and 5% of it (root mean squares), though their gaps are 17% wider. Those tests were made before the hydroxyl was searched at −1. With about twice the starts its energy stayed within 0.05 eV at 17 of 24 sites, fell at six, by up to 0.3 eV (about 25% of r²SCAN's gap), and rose at one, by 0.4. A site then also starts from the whole cell's other minima, which lowered about one in eight, by a median of 0.3 eV and up to 1.2. Others may be missed by as much. In cells eight times as large, 20 forms with two electrons trapped beside one H were relaxed again too. Five of the nine whose filled level lay over r²SCAN's conduction edge or within 0.3 eV of it gave them to the band, but none of 11 deeper ones. With their electrons kept, their levels moved by 0.05 eV (root mean square; 3% of r²SCAN's gap). With the hydroxyl, 13 r²SCAN levels differed in VASP by 0.02 eV (2% of the gap), and 11 lay on average 0.57 eV over the RPA's, HSE06's 0.36 over, DD-PBE0's 0.04 under and HISS's 0.06 over (19, 12, 1 and 2% of G₀W₀'s gap). The correction for images puts its whole charge at the H, which by a model of two point charges lowers its level by about 0.02 eV.", "lab_check": "We found no measured thermodynamic level or formation energy of this defect in an amorphous film, so those and their trends with composition are unchecked. r²SCAN and HSE06 make H a shallow donor in crystalline ZnO, In₂O₃ and β-Ga₂O₃, as H or muonium is observed to be, while DD-PBE0 and HISS put its (+1/−1) level 0.3 eV under β-Ga₂O₃'s conduction edge. In dense amorphous InGaZnO₄ each method makes the lowest H⁺ stabler than the lowest H⁻ up to the conduction edge, in all eight cells, and in HSE06 no neutral atom was stable at any of 58 sites, as measured carriers and muons imply. A hydroxyl beside two trapped electrons, which was searched after that check, is stabler than the cell's lowest H⁺ at the edge in one of them in DD-PBE0 and HISS, and in none in r²SCAN or HSE06. With no bar set, H⁻'s filled level there (at the 50 or so sites where it stood out from the valence band) was on average 27% shallower in HSE06 than a measured state that grows with H but may be OH's, and 3 to 6% deeper in HISS and DD-PBE0. Five of hydrogen's harmonic wavenumbers in crystalline ZnO and In₂O₃ were 5.3% from measured ones in r²SCAN (root mean square, with the stretches' anharmonicity taken out), which just misses our bar of 5%. HSE06's gap of amorphous InGaZnO₄ is 21% under measured ones, and DD-PBE0's and HISS's are 8 to 9% over.", "cell": {"atoms": "Ga48 Zn24 O96", "side_Å": 12.8, "film's_density_g/cm³": 5.08}, "site": "cell 4, site 161, an O that was chosen at random, apart from its cell's others", "cell's_gap_eV": {"r²SCAN": 1.93, "HSE06": 3.16, "DD-PBE0": 4.5, "HISS": 4.12, "HSE06, relaxed": 3.23}, "calculated_static_permittivity_in_the_correction": 10.4, "charges": [{"charge": "+1", "starting_structures": "57, of which 14 went to another place or bonding", "hydrogen_is": "a hydroxyl", "hydrogen": [{"nearest_O_Å": 0.992, "next_O_Å": 1.65, "between_those_O_Å": 2.64, "nearest_O's_metals": "Zn at 1.89 Å (4 O), Zn at 1.89 Å (4 O)", "Bader_charge_e": 0.62}], "from_the_chosen_site_Å": 3.42, "film's_change": {"furthest_move": "Ga by 1.33 Å", "move_over_0.5_Å": "1 Ga, 1 Zn and 1 O", "bonds_broken": "1 Ga–O and 1 Zn–O", "bonds_made": "1 Ga–O"}, "atoms_within_3.5_Å_xyz": "H 0.00 0.00 0.00; O 0.32 0.70 -0.62; O -0.75 -1.08 1.00; Zn -0.61 2.26 -0.07; Ga -0.44 -2.33 -0.25; Zn 2.15 0.75 -1.07; Ga 0.17 -1.05 2.53; O 1.35 -2.30 -0.73; O 1.93 -0.79 1.94; O -1.56 -1.81 -1.60; Ga 2.66 -1.78 0.52", "H's_wavenumbers_cm⁻¹": [3137, 1181, 879], "formation_energy_eV": {"r²SCAN": -0.54, "HSE06": -0.35, "DD-PBE0": 0.14, "HISS": -0.15, "HSE06, relaxed": -0.33}, "of_which_the_images'_correction_in_r²SCAN_eV": 0.14, "to_add_for_a_free_energy_eV": {"for its H, against 0.05 bar of H₂": {"100 °C": 0.44}}}, {"charge": "0", "searched_without": "any start from the hydroxyl beside trapped electrons, which with one electron may be a form too, and the lowest", "starting_structures": "2, of which 1 trapped their charge elsewhere in the film and 1 gave electrons to the conduction band", "no_form": "r²SCAN found none here, and the hybrids weren't tried."}, {"charge": "−1", "searched_as": "H⁻ on metal", "starting_structures": "45, of which 5 went to another place or bonding and 3 gave electrons to the conduction band", "hydrogen_is": "H on metal", "hydrogen": [{"nearest_O_Å": 2.596, "its_metals": "Zn at 1.66 Å (4 O), Ga at 1.69 Å (3 O)", "Bader_charge_e": -0.43}], "from_the_chosen_site_Å": 1.14, "film's_change": {"furthest_move": "Zn by 1.89 Å", "move_over_0.5_Å": "4 Zn, 10 O and 3 Ga", "bonds_broken": "2 Ga–O and 5 Zn–O", "bonds_made": "1 Ga–O and 6 Zn–O"}, "atoms_within_3.5_Å_xyz": "H 0.00 0.00 0.00; Zn 0.83 -1.35 -0.51; Ga -1.69 0.01 -0.04; O -1.86 1.38 1.17; O -1.86 -1.81 0.28; O 1.39 1.19 -1.87; O -0.40 -1.00 -2.44; O 1.20 1.64 2.34; O 1.12 -2.71 1.08; Ga 0.14 0.64 -3.10; O -0.83 2.94 -0.87; O -2.77 0.42 -1.53; O 2.60 -1.38 -1.26; Ga -0.68 1.85 2.65; Ga 0.91 2.89 -1.45", "H's_wavenumbers_cm⁻¹": [1599, 1176, 630], "highest_filled_Kohn–Sham_level_with_over_8%_on_H,_where_near_or_over_the_valence_edge_eV": {"HSE06": -3.12, "DD-PBE0": -4.44, "HISS": -4.03, "HSE06, relaxed": -3.15}, "formation_energy_eV": {"r²SCAN": 0.31, "HSE06": 0.01, "DD-PBE0": -0.66, "HISS": -0.56, "HSE06, relaxed": -0.02}, "of_which_the_images'_correction_in_r²SCAN_eV": 0.09}, {"charge": "−1", "searched_as": "a hydroxyl beside two trapped electrons", "starting_structures": "81, of which 8 gave electrons to the conduction band, 17 went to another place or bonding and 3 trapped their charge elsewhere in the film", "hydrogen_is": "a hydroxyl", "hydrogen": [{"nearest_O_Å": 0.988, "next_O_Å": 1.63, "between_those_O_Å": 2.59, "nearest_O's_metals": "Zn at 1.85 Å (4 O), Zn at 1.95 Å (3 O)", "Bader_charge_e": 0.61}], "trapped_electrons": {"of_the_highest_filled_level": "Zn with 3 O has 19% (and gains 0.46 e), Zn with 3 O has 18% (and gains 0.45 e), Zn with 4 O has 6% (and gains 0.08 e)", "closest_of_those_metals": "Zn–Zn at 2.45 Å, against 2.77 in the perfect film"}, "from_the_chosen_site_Å": 3.29, "film's_change": {"furthest_move": "O by 1.51 Å", "move_over_0.5_Å": "3 O and 1 Ga", "bonds_broken": "1 Ga–O and 2 Zn–O", "bonds_made": "1 Ga–O"}, "atoms_within_3.5_Å_xyz": "H 0.00 0.00 0.00; O 0.59 0.78 -0.16; O -0.74 -1.30 0.65; Zn -0.53 2.23 -0.39; Ga 0.30 -1.11 2.10; Ga -0.29 -2.38 -0.70; Zn 1.99 0.64 -1.51; O 2.09 -1.01 1.60; O 1.49 -2.35 -1.17; O -1.41 -1.82 -2.04; O -0.21 0.43 3.07; Ga 2.79 -1.85 0.07; O -2.43 2.52 0.02", "H's_wavenumbers_cm⁻¹": [3187, 1127, 900], "trapped_electrons'_Kohn–Sham_level_eV": {"r²SCAN": 0.09, "HSE06": -0.38, "DD-PBE0": -1.43, "HISS": -0.74, "HSE06, relaxed": -0.56}, "formation_energy_eV": {"r²SCAN": 0.66, "HSE06": 0.44, "DD-PBE0": -0.07, "HISS": 0.12, "HSE06, relaxed": 0.39}, "of_which_the_images'_correction_in_r²SCAN_eV": 0.11, "to_add_for_a_free_energy_eV": {"for its H, against 0.05 bar of H₂": {"100 °C": 0.44}}, "relaxed_at_+1,_in_r²SCAN_at_the_lower_cutoff": {"over_the_form_given_at_+1_eV": 0.0, "film's_furthest_atom_from_its_first_place_Å": 1.33}}], "level_(+1/−1)_from_the_conduction_edge_eV": {"r²SCAN": 0.43, "HSE06": 0.18, "DD-PBE0": -0.4, "HISS": -0.2, "HSE06, relaxed": 0.15}, "that_level_with_each_form_at_−1_eV": {"searched as H⁻ on metal": {"r²SCAN": 0.43, "HSE06": 0.18, "DD-PBE0": -0.4, "HISS": -0.2, "HSE06, relaxed": 0.15}, "searched as a hydroxyl beside two trapped electrons": {"r²SCAN": 0.6, "HSE06": 0.4, "DD-PBE0": -0.11, "HISS": 0.13, "HSE06, relaxed": 0.36}}, "stable_charge_at_the_conduction_edge,_before_any_hop": {"r²SCAN": "+1", "HSE06": "+1", "DD-PBE0": "−1", "HISS": "−1", "HSE06, relaxed": "+1"}, "those_methods_agree_on_it": false, "notes": ["At charge +1, the film doesn't go back once the defect is undone, but in r²SCAN stays 0.10 eV over where it began.", "In the first form at −1, the film doesn't go back once the defect is undone, but in r²SCAN stays 0.21 eV over where it began.", "In the second form at −1, in r²SCAN, the highest filled level lies over the conduction edge or within 0.3 eV of it, so in a larger cell the band may take its electrons."], "note_on_the_runs": "A run of rough relaxations has up to four, with the time of all and the steps of the longest.", "run_times": ["rough r²SCAN relaxations of a search, in our DFT code, 55 runs (168 to 169 atoms): 103 to 2,454 s each on 4 vCPUs (AMD EPYC, Intel Xeon).", "relaxations with a learned potential, and not DFT, 2 runs (169 atoms): 4 s each on one shared H100.", "r²SCAN relaxation and single point, in our DFT code, 5 runs (168 to 169 atoms): 155 to 547 s each on 8 vCPUs (AMD EPYC, Intel Xeon).", "single points in HSE06, DD-PBE0, HISS, with the search for lower states, in our DFT code, 3 runs (169 atoms): 875 to 1,069 s each on 16 vCPUs (AMD EPYC, Intel Xeon).", "HSE06 relaxation and single point, in our DFT code, 3 runs (169 atoms): 378 to 796 s each on 16 vCPUs (AMD EPYC, Intel Xeon).", "r²SCAN force constants by finite differences, in our DFT code, 3 runs (169 atoms): 162 to 512 s each on 8 vCPUs (AMD EPYC, Intel Xeon).", "the molecule H₂ in each method, in our DFT code (2 atoms): 56 s on one H200.", "rough r²SCAN relaxations of a search, in our DFT code (168 atoms): 7 s on one H200.", "r²SCAN relaxation and single point, in our DFT code (168 atoms): 10 s on one H200.", "single points in HSE06, DD-PBE0, HISS, with the search for lower states, in our DFT code (168 atoms): 38 s on one H200.", "HSE06 relaxation and single point, in our DFT code (168 atoms): 18 s on one H200.", "single points in r²SCAN, HSE06, DD-PBE0, HISS, with the search for lower states, in our DFT code (168 atoms): 110 s on one H200.", "single points in HSE06, with the search for lower states, in our DFT code (168 atoms): 33 s on one H200."]}